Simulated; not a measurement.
{"subject": "Diffusion of one Ta adatom on Cu(110) under 1.5% of biaxial tension", "series": ["Adatoms on Cu(110) under 1.5% of biaxial tension, in which the adatom changes", "Ta adatoms on Cu(110), under strain, in which the biaxial strain changes"], "substrate": "The cell has Cu₈₄ and one adatom, in 10.22 × 10.84 Å at 90°, and is 23.1 Å high. It was cut from the fcc crystal (a = 3.561 Å in r²SCAN+rVV10), with close-packed rows along x, and its lowest 36 atoms are held. The clean slab was relaxed in each semilocal method, also from one random shake, which found nothing lower by over 0.02 eV. No other reconstruction was tried, whatever the real face does.", "method": {"r²SCAN+rVV10": "Plane-wave PAW in the DFT code, with a cutoff of 450 eV (the middle of a smooth one), 3 × 3 k-points centred on Γ, Gaussian smearing of 0.15 eV extrapolated to zero, and a dipole correction. Spin is collinear, with a free moment. Each site and saddle is converged to 0.03 eV/Å on DFT's own forces, and each saddle's DFT curvature along its path is negative or nearly zero, unless a doubt says otherwise. Forces had an SCF tolerance of 1e-6 eV an atom, which is looser than the default. Each energy had the default, and the program's search for lower electronic states.", "PBEsol": "Converged in the same way at its own lattice constant (+0.1%), with a cutoff of 420 eV. Its points began at r²SCAN+rVV10's, and it had no search of its own for other sites or paths.", "RPBE": "Converged in the same way at its own lattice constant (+3.2%), with a cutoff of 420 eV. Its points began at r²SCAN+rVV10's, and it had no search of its own for other sites or paths.", "search": "The learned potential PET-MAD-S v1.6.0, corrected to this case's 20 r²SCAN+rVV10 points, proposed the structures. From 7 unlike places it found 1 site and traced 2 paths between sites, and 2 exchanges with one surface atom, of which DFT followed the lowest if it came within about 0.6 eV of the hops. Every energy here is DFT's, but which sites a saddle joins, and the stability of each point in other directions, rest on that corrected potential.", "left_out": "The energies have no zero-point or thermal part, and no spin–orbit coupling. The cell is neutral, and the surface has no defects but those named."}, "known_errors": ["No measurement on a strained, capped, alloyed or partly covered metal was compared. Against 87 measured barriers on flat faces, mostly of metals, r²SCAN+rVV10's median error is 26% (0.08 eV), more often too high than too low, which misses our mark of 20%. Between cases that share an adatom or a substrate and differ by over 0.1 eV, it has the right order in 169 of 186 pairs, with a mean error of 47% of the mean difference. The measurements have errors too, and those of different laboratories sometimes differ severalfold. On the 67 that all three have, the median errors are 25% in r²SCAN+rVV10, 26% in PBEsol and 19% in RPBE.", "Against 26 measured adsorption energies of metal atoms, nearly all on metals, r²SCAN+rVV10's median error is 26% (0.53 eV; always guessing the measured median gives 15%), and it binds too strongly in 21. That misses our mark of 10%.", "A harder search from other starts, begun on another potential, was made for 24 random cases of this sort. It changed none of 31 barriers by over 0.03 eV, and 2 more had a value in only one of the searches. Rearranged structures are only met by chance, and it met one over 0.1 eV below the usual search's lowest in 1 of those cases. In one its lowest site was 1.6 eV (20%) higher.", "In 15 random cases on flat metals, two more layers with a finer k-mesh and more vacuum changed barriers by a mean of 0.01 eV (2% of their mean size) and at most 0.03 eV, and adsorption energies by a mean of 0.04 eV (1% or less of their mean size) and at most 0.14 eV. In 1 case the larger cell gave no barrier. In one more the two cells' lowest sites were unlike structures, 2.8 eV apart.", "In 11 random cases on flat metals, a wider cell changed barriers by a mean of 0.01 eV (3% of their mean size) and at most 0.07 eV, and adsorption energies by a mean of 0.04 eV (1% of their mean size) and at most 0.11 eV. In one more the two cells' lowest sites were unlike structures, 1.1 eV apart."], "meanings": "An adsorption energy is from the clean slab and the free atom, and is negative where the atom binds. A barrier for hopping is the highest saddle on the lowest route that was found from the adatom's lowest site to a copy of it, less that site's energy. A structure counts as rearranged, and not as a site, if an atom of the slab has left its place, or if the adatom lies over 2 Å below where it would touch the slab from above (by covalent radii). In an exchange the adatom takes a surface atom's place, and that atom becomes the adatom. Its barrier also counts from the lowest site.", "doubts": ["Some of these results are doubtful; see the notes after them."], "energies_eV": {"barrier for hopping, in any other direction": {"r²SCAN+rVV10": 2.179, "PBEsol": 2.195, "RPBE": 1.88}, "barrier for exchange with a surface atom": {"r²SCAN+rVV10": 0.148, "PBEsol": 0.069, "RPBE": 0.067}, "adsorption energy": {"r²SCAN+rVV10": -5.307, "PBEsol": -5.94, "RPBE": -4.465}, "energy after an exchange, from the adatom's lowest site": {"r²SCAN+rVV10": -0.957}, "adsorption energy in the rearranged structure": {"r²SCAN+rVV10": -6.264}}, "not_found": ["The barrier for hopping in the easiest direction isn't given in r²SCAN+rVV10, PBEsol and RPBE, as r²SCAN+rVV10's lowest route shares its saddle with a downhill exchange, so the atom may be trapped on the way. That route's top lies 0.15, 0.07 and 0.07 eV above the site."], "agreement_between_methods": ["The adsorption energy spans 1.475 eV among these 3 methods, or 28% of their mean size.", "They agree on the sign of each energy that more than one of them gives."], "rates_per_second": {"about": "At 25, 100, 250 and 400 °C, for crossing one copy of that saddle from the site that its barrier counts from, by transition-state theory with no tunnelling or recrossing. Every method takes r²SCAN+rVV10's prefactors, which treat the adatom alone, on a held slab, as a quantum harmonic oscillator. The prefactors haven't been checked against measurements, and an error of 0.1 eV in a barrier changes a rate 49-fold at 25 °C and 5.6-fold at 400 °C.", "hopping, in any other direction": {"prefactor": "2.4e12, 2.4e12, 2.4e12, 2.4e12 (from vibrations of 2.0, 3.5 and 3.9 THz at the site, and 3.4 and 3.4 THz across the saddle)", "r²SCAN+rVV10": "3.6e-25, 9.0e-18, 2.5e-9, 1.2e-4", "PBEsol": "1.9e-25, 5.5e-18, 1.7e-9, 8.9e-5", "RPBE": "4.0e-20, 9.8e-14, 1.9e-6, 2.0e-2", "fastest_over_slowest": "2.1e5, 1.8e4, 1.1e3, 2.3e2"}, "exchange with a surface atom": {"prefactor": "2.4e12, 2.4e12, 2.4e12, 2.4e12 (assumed to be that for hopping in any other direction, so these rates may be tenfold off or more)", "note": "The barrier is under 3 kT from 25 °C in PBEsol and RPBE, and from 400 °C in r²SCAN+rVV10. The motion is then no longer by separate hops, and the rate is only a scale.", "r²SCAN+rVV10": "7.6e9, 2.4e10, 9.0e10, 1.9e11", "PBEsol": "1.7e11, 2.8e11, 5.2e11, 7.3e11", "RPBE": "1.8e11, 3.0e11, 5.4e11, 7.6e11", "fastest_over_slowest": "23, 12, 6, 4"}}, "routes_in_r²SCAN+rVV10": {"barrier for hopping, in any other direction": "The route runs across the close-packed rows. On the corrected potential the route has 1 move, of 3.6 Å, and advances by (0.0, -3.6) Å.", "barrier for exchange with a surface atom": "On the corrected potential the Cu atom that is pushed out ends 4.6 Å from where the adatom was, across the close-packed rows."}, "sites_and_saddles_in_r²SCAN+rVV10": {"lowest site": {"place": "a hollow of the trough", "nearest_neighbours_A": "1 Cu at 2.42, 2 Cu at 2.51, 2 Cu at 2.55", "height_over_the_clean_slab's_outermost_atom_A": 1.13, "most_displaced_atom_of_the_slab": "Cu, by 0.18 Å", "adatom's_Bader_charge_e": 0.78, "adatom's_Hirshfeld_moment_muB": 1.07, "cell's_moment_muB": 1.44, "change_in_the_work_function_eV": -0.34, "atoms_around_the_adatom_A": "Ta 0.00 0.00 0.00; Cu -0.11 0.00 -2.42; Cu 1.19 -1.92 -1.10; Cu 1.19 1.92 -1.10; Cu -1.36 1.86 -1.09; Cu -1.36 -1.86 -1.09; Cu 2.41 0.00 -2.11; Cu -2.64 0.00 -2.16; Cu 1.18 1.83 -3.54; Cu 1.18 -1.83 -3.54"}, "saddle of the hop in the easiest direction, whose barrier isn't given": {"energy_over_the_lowest_site_eV": 0.148, "place": "0.4 Å from a long bridge, in the trough", "nearest_neighbours_A": "2 Cu at 2.44, 1 Cu at 2.45, 1 Cu at 2.59, 1 Cu at 2.68, 1 Cu at 2.89", "height_over_the_clean_slab's_outermost_atom_A": 0.97, "most_displaced_atom_of_the_slab": "Cu, by 0.69 Å", "adatom's_Bader_charge_e": 0.79, "adatom's_Hirshfeld_moment_muB": 0.93, "cell's_moment_muB": 1.09, "change_in_the_work_function_eV": -0.27, "adatom's_rough_share_of_the_motion_along_the_path": 0.37, "atoms_around_the_adatom_A": "Ta 0.00 0.00 0.00; Cu -0.45 -2.28 -0.72; Cu 0.87 0.19 -2.27; Cu -0.47 2.21 -0.95; Cu -1.65 0.17 -1.99; Cu 1.98 -1.56 -0.91; Cu 2.01 1.86 -0.90; Cu -2.87 -1.65 -0.92; Cu -2.96 1.99 -0.94; Cu -0.43 -1.67 -3.31; Cu -0.43 2.01 -3.39; Cu 3.41 0.15 -2.07"}, "saddle of the hop in another direction": {"energy_over_the_lowest_site_eV": 2.179, "place": "a short bridge, on a row", "nearest_neighbours_A": "2 Cu at 2.33", "height_over_the_clean_slab's_outermost_atom_A": 1.53, "most_displaced_atom_of_the_slab": "Cu, by 0.38 Å", "adatom's_Bader_charge_e": 0.61, "adatom's_Hirshfeld_moment_muB": 2.16, "cell's_moment_muB": 2.46, "change_in_the_work_function_eV": -0.48, "adatom's_rough_share_of_the_motion_along_the_path": 0.92, "atoms_around_the_adatom_A": "Ta 0.00 0.00 0.00; Cu -1.63 0.00 -1.67; Cu 1.63 0.00 -1.67; Cu 0.00 -1.70 -2.47; Cu 0.00 1.70 -2.47; Cu -1.27 -3.59 -1.51; Cu 1.27 -3.59 -1.51; Cu -1.27 3.59 -1.51; Cu 1.27 3.59 -1.51; Cu -1.27 0.00 -3.99; Cu 1.27 0.00 -3.99; Cu -2.61 -1.88 -2.67; Cu -2.61 1.88 -2.67; Cu 2.61 1.88 -2.67; Cu 2.61 -1.88 -2.67"}, "end of the exchange": {"energy_over_the_lowest_site_eV": -0.957, "nearest_neighbours_A": "1 Cu at 2.53, 2 Cu at 2.56, 1 Cu at 2.57, 1 Cu at 2.58, 1 Cu at 2.60, 2 Cu at 2.61", "height_over_the_clean_slab's_outermost_atom_A": 0.12, "most_displaced_atom_of_the_slab": "Cu, by 2.64 Å, with its neighbours 1 Cu at 2.39, 1 Cu at 2.42, 1 Cu at 2.43, 1 Cu at 2.56, 1 Ta at 2.57 Å", "place": "in the place of the atom that it pushed out", "adatom's_Bader_charge_e": 1.05, "adatom's_Hirshfeld_moment_muB": 0.0, "change_in_the_work_function_eV": -0.1, "atoms_around_the_adatom_A": "Ta 0.00 0.00 0.00; Cu 0.01 0.02 -2.53; Cu 1.32 -1.80 -1.25; Cu -1.28 1.84 -1.24; Cu -1.54 -1.78 1.03; Cu 1.31 1.84 -1.23; Cu -1.29 -1.81 -1.34; Cu 2.61 0.02 -0.13; Cu -2.61 0.09 -0.07; Cu -0.03 -3.53 -0.07; Cu -2.56 0.03 -2.52; Cu 0.01 3.60 -0.11; Cu 2.58 0.02 -2.54"}}, "clean_surface": {"work_function_eV": {"r²SCAN+rVV10": 4.48, "PBEsol": 4.52, "RPBE": 4.22}, "top_layer's_d_band_centre_from_the_Fermi_level_eV": {"r²SCAN+rVV10": {"Cu": -2.39}}}, "free_atom": {"moment_muB": {"r²SCAN+rVV10": 3.0, "PBEsol": 3.0, "RPBE": 3.0}}, "notes_on_the_results": {"doubts": ["The search met a structure in which the atom has gone beneath the surface, or displaced or reacted with its atoms, and which is 0.96 eV lower in r²SCAN+rVV10. So any barriers are those of a metastable adatom. In r²SCAN+rVV10 that structure is the exchange's end.", "The methods give the adatom unlike spins at its lowest site, with 1.1 μB in r²SCAN+rVV10, 0.0 μB in PBEsol and 0.7 μB in RPBE."]}, "run_times": ["r²SCAN+rVV10 relaxation of a bulk metal in the DFT code (1 atoms): 8 s on 8 vCPUs (AMD EPYC).", "r²SCAN+rVV10 relaxation of a clean slab (84 atoms): 419 s on 16 vCPUs (AMD EPYC).", "search for sites and paths on the learned potential PET-MAD-S v1.6.0 (85 atoms): 834 s on 8 vCPUs (AMD EPYC).", "r²SCAN+rVV10 single points that steer the search in the DFT code, 5 runs (85 atoms): 13 to 28 s each on one H100.", "search for sites and paths on the learned potential PET-MAD-S v1.6.0, corrected to the DFT points so far, 3 runs (85 atoms): 252 to 899 s each on 8 vCPUs (AMD EPYC, Intel Xeon).", "r²SCAN+rVV10 points that settle a minimum, and its search for lower states, in the DFT code, 2 runs (85 atoms): 50 to 67 s each on one H100.", "r²SCAN+rVV10 points that settle a saddle, and its search for lower states, in the DFT code, 2 runs (85 atoms): 57 to 81 s each on one H100.", "r²SCAN+rVV10 single point of a clean slab, with the search for lower states, in the DFT code (84 atoms): 804 s on 16 vCPUs (AMD EPYC).", "r²SCAN+rVV10 states of a free atom in the DFT code (1 atoms): 49 s on 8 vCPUs (AMD EPYC).", "r²SCAN+rVV10 single points for the adatom's vibrations in the DFT code, 2 runs (85 atoms): 41 to 59 s each on one H100.", "PBEsol relaxation of a bulk metal in the DFT code (1 atoms): 7 s on 8 vCPUs (AMD EPYC).", "PBEsol relaxation of a clean slab, 2 runs (84 atoms): 74 to 905 s each on 16 vCPUs (Intel Xeon).", "PBEsol single point of a clean slab, with the search for lower states, in the DFT code (84 atoms): 479 s on 16 vCPUs (AMD EPYC).", "PBEsol states of a free atom in the DFT code (1 atoms): 16 s on 8 vCPUs (AMD EPYC).", "PBEsol points that settle a minimum, and its search for lower states, in the DFT code (85 atoms): 55 s on one H100.", "PBEsol points that settle a saddle, and its search for lower states, in the DFT code, 2 runs (85 atoms): 50 to 65 s each on one H100.", "RPBE relaxation of a bulk metal in the DFT code (1 atoms): 6 s on 8 vCPUs (AMD EPYC).", "RPBE relaxation of a clean slab, 2 runs (84 atoms): 24 to 613 s each on 16 vCPUs (Intel Xeon).", "RPBE single point of a clean slab, with the search for lower states, in the DFT code (84 atoms): 561 s on 16 vCPUs (Intel Xeon).", "RPBE states of a free atom in the DFT code (1 atoms): 17 s on 8 vCPUs (AMD EPYC).", "RPBE points that settle a minimum, and its search for lower states, in the DFT code (85 atoms): 43 s on one H100.", "RPBE points that settle a saddle, and its search for lower states, in the DFT code, 2 runs (85 atoms): 54 to 90 s each on one H100."]}